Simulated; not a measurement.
{"film": "amorphous In–Ga–Zn oxide (In:Ga:Zn = 2:3:1)", "defect": "an oxygen vacancy", "method": "Plane-wave PAW DFT in VASP 6.6.1, with the potentials In_d, Ga_d_GW, Zn, O and H, at 450 eV, in a periodic amorphous cell of about 72 metal atoms, made self-consistent at the one k-point (¼, ¼, ¼). Each run begins with a rough one in PBEsol, which in a charged cell gives a BRMIX warning, as it starts from neutral atoms. Every run is a single point at a structure that r²SCAN relaxed in our DFT code, in a cell that a learned potential had quenched. A defect's structure is a minimum from a search about one site. It needn't be the lowest there, nor its charge the stable one. The cell has one defect for about 100 O, and a uniform background cancels any charge. Its O are matched to the perfect film's by the least movement, which also names any vacant site, and a distance from the defect is from the nearest of that site and its H. r²SCAN and LAK are meta-GGAs, and HSE06 is a screened hybrid. A shift is a core electron's binding energy, as XPS sees it, less its element's mean in the perfect cell. An initial-state shift has no hole, and is that of the depth of r²SCAN's 1s level, for the metals too. A shift with the hole comes from the cost in total energy of taking an electron from one atom's O 1s, In 3d, Ga 2p or Zn 2p shell and out of the cell, while the valence electrons relax, without spin, and the atoms and the other core electrons are held. That cost less the 1s level's depth is set against its mean over eight O, or two atoms of that metal, drawn at random from the perfect cell, and the difference is added to the initial-state shift. A defect's cell is aligned with the perfect one on the levels of the half of the atoms that lie furthest from the defect. The atoms described are any hydroxyl's O, the nearest metal to any H on metal and, where electrons are trapped, the nearby metal or pair of metals whose spheres gain most s electrons in r²SCAN. Beside an H, those must also match the metals that hold the electrons in our DFT code. If that leaves no O or no metal, the most changed one is added, which is that within 4 Å whose 1s level the defect moves most, up or down. In, Ga and Zn count as bonded to O within 2.65, 2.35 and 2.5 Å, and to H within 2.45, 2.2 and 2.25, and H to O within 1.3.", "film's_making": "The film is modelled by 8 cubic, periodic and stoichiometric cells of 174 atoms, with no surface and no hydrogen of their own. A learned potential cooled each from a melt, at 10 K/ps from 1,900 to 700 K, at no pressure. r²SCAN relaxed the cells to zero pressure, though a cube keeps a shear stress of about 1 GPa, and aged them: it put a vacancy (neutral, and +2) or a proton at each O, or a hydride beside each metal atom, relaxed, undid that and relaxed again, and kept any form that was over 0.04 eV lower with no O–O or metal–metal bond. A wider search can still find lower ones. A sputtered or ALD film isn't made so, and its structure may differ.", "known_errors": "An initial-state shift can have the wrong sign beside a defect: in our first 450 or so defects, r²SCAN's hole added 0.4 to 1.0 eV at a hydroxyl, and took 0.3 to 1.0 eV from a metal with trapped electrons, 0.2 ± 0.1 from a hydride's metal and 0.1 ± 0.2 from an O beside a vacancy. Beside a charged defect that was alone, with no free carriers, the shifts would be roughly 0.2 eV higher for each positive charge and lower for each negative one, which can be 100% of them, and that isn't added. The few drawn atoms leave the zero of the shifts with a hole unsure by about 0.04 eV, or 8% of a shift of 0.5 eV. In five defects' cells, a cutoff of 600 eV or four k-points moved r²SCAN's shifts by at most 0.01 eV, or 2% of their mean size. Between gases, such shifts were within about 5% of those of PySCF with all electrons, though each metal had only two or three gases. No larger cell was tried, and no second code has repeated a film.", "lab_check": "Against hydroxyls' measured O 1s shifts in eight crystalline hydroxides and oxyhydroxides, r²SCAN's were 14% (0.16 eV) off on average, mostly too small, which passes our bar of 25%. LAK's and HSE06's were 12% off. In amorphous InGaZnO₄, ZnGa₂O₄ and ZnAl₂O₄, seven separations of O 1s from a metal's line, less the same in that metal's own oxide, were 92% (0.23 eV) off in r²SCAN, which misses that bar, though the sources themselves scatter by 0.1 to 0.3 eV. The shifts of metal–metal bonds in GaSe and InSe had the right sign and were 33% too small, but are too few for a test. No shift at a vacancy or a hydride was checked.", "series": "XPS shifts: oxygen vacancies in amorphous In–Ga–Zn oxide (In:Ga:Zn = 2:3:1)", "cell": {"name": "cell 3, site 169", "atoms_with_no_defect": "In24 Ga36 Zn12 O102", "side_Å": 12.95, "film's_density_g/cm³": 5.81}, "charge": "+2", "metals_about_the_vacant_site_in_the_perfect_film": "InGa2", "atoms_within_4_Å_of_the_defect_or_described_below,_by_their_numbers_in_this_cell,_xyz_in_Å": "the vacant site: 0.00 0.00 0.00; O 172: 0.04 1.06 -1.03; Ga 54: -0.85 -0.44 -1.68; In 9: -0.21 -1.47 1.33; Ga 42: -0.84 1.94 0.42; O 152: -1.59 -1.53 -0.41; O 161: 0.92 -0.03 2.39; O 147: -2.45 0.99 0.19; O 111: 1.28 -2.47 0.14; In 12: 2.03 1.73 -1.21; O 151: 0.79 2.63 1.06; O 107: 0.27 -1.56 -2.69; O 115: 2.86 -0.31 -1.48; O 160: -2.05 -0.68 2.59; Ga 45: -3.31 -0.18 1.29; In 3: 2.13 -2.22 -1.80; O 158: -1.93 0.13 -3.07; In 17: 2.38 1.62 2.31; O 119: 3.40 1.52 0.40; O 155: -1.73 3.51 0.00; O 89: -1.11 -3.24 1.97", "about_this_form": ["The film doesn't go back once this defect is undone, so its changes include a lasting rearrangement."], "atoms": [{"line": "O 1s of atom 172", "is": "the most changed O within 4 Å", "neighbours_(and_how_many_O_each_metal_has)": "Ga at 1.86 Å (4 O), Ga at 1.91 Å (4 O), In at 2.10 Å (5 O)", "from_the_defect_Å": 1.48, "in_the_perfect_film": "Ga at 1.96 Å (5 O), In at 2.10 Å (6 O), In at 2.28 Å (6 O), In at 2.37 Å (6 O)", "moved_from_there_Å": 1.13, "initial-state_shift_in_r²SCAN_eV": 0.81, "of_which_the_change_from_the_perfect_film_eV": 0.96, "shift_with_the_hole_eV": {"r²SCAN": 0.78, "LAK": 0.82, "HSE06": 0.82}}, {"line": "Ga 2p of atom 42", "is": "the most changed metal within 4 Å", "neighbours": "O at 1.85, 1.88, 1.89 and 1.91 Å; nearest metal Zn at 2.93 Å", "from_the_defect_Å": 2.15, "in_the_perfect_film": "O at 1.89, 1.94, 1.96, 1.97 and 1.99 Å; nearest metal Ga at 2.91 Å", "moved_from_there_Å": 0.31, "initial-state_shift_in_r²SCAN_eV": 0.47, "of_which_the_change_from_the_perfect_film_eV": 0.49, "shift_with_the_hole_eV": {"r²SCAN": 0.4, "LAK": 0.45, "HSE06": 0.45}}], "other_atoms_within_4_Å": {"columns": "the atom (and its neighbours), its distance from the defect in Å, its initial-state shift in r²SCAN, and the change in that from the perfect film, in eV", "rows": ["Ga 54 (4 O) 1.93 0.13 0.27", "In 9 (5 O, was 4 O) 1.99 0.39 0.29", "O 152 (In2Ga) 2.24 -0.09 0.73", "O 161 (In3) 2.57 -0.16 0.17", "O 147 (Ga2Zn) 2.65 0.02 0.12", "O 111 (In3, was In3Ga) 2.78 -0.10 -0.12", "In 12 (5 O, was 6 O) 2.92 0.09 0.07", "O 151 (InGa2, was In2Ga2) 2.95 0.38 0.30", "O 107 (In2GaZn) 3.13 0.47 0.42", "O 115 (In3Zn) 3.23 -0.32 -0.03", "O 160 (In2Ga2, was InGa2) 3.37 0.18 0.11", "Ga 45 (4 O) 3.56 -0.12 -0.08", "In 3 (6 O) 3.57 0.31 0.05", "O 158 (InGaZn) 3.63 0.43 0.44", "In 17 (6 O) 3.69 -0.15 0.14", "O 119 (In2Zn2) 3.74 0.04 0.10", "O 155 (In2GaZn) 3.91 -0.22 0.33", "O 89 (In2Ga) 3.95 -0.13 -0.08"]}, "initial-state_shifts_in_r²SCAN_of_the_cell's_101_O": {"mean_change_from_the_perfect_film_of_the_13_within_4_Å_eV": 0.27, "greatest_eV": {"here": 1.23, "at_the_same_sites_in_the_perfect_film": 0.82}, "number_over_+0.8_eV": {"here": 5, "at_the_same_sites_in_the_perfect_film": 3}}, "rough_addition_to_the_shifts_beside_the_defect_if_it_were_alone,_with_no_background_or_free_carriers,_as_a_point_charge_in_the_film's_calculated_static_permittivity_eV": 0.4, "mean_seconds_for_one_hole_on_16_vCPUs,_with_the_last_two_starting_from_r²SCAN's_orbitals": {"the start in PBEsol": 276, "r²SCAN": 440, "LAK": 513, "HSE06": 2878}, "run_times": ["r²SCAN ground state, with core levels and field gradients, in VASP, 2 runs (173 to 174 atoms): 784 to 808 s each on 16 vCPUs (AMD EPYC).", "single points with a core hole in r²SCAN, then LAK, then HSE06, in VASP, 2 runs (173 atoms): 4,071 to 4,143 s each on 16 vCPUs (AMD EPYC).", "LAK ground state, with core levels and field gradients, in VASP (173 atoms): 927 s on 16 vCPUs (Intel Xeon).", "HSE06 ground state, with core levels and field gradients, in VASP (173 atoms): 3,912 s on 16 vCPUs (AMD EPYC)."]}